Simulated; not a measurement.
{"fragment": "CHCHC", "formula": "C3H2", "face": "Ni₂Al₃(10-11)", "about": "Part of a network of reactions for the thermal atomic layer deposition of Ni2Al3 on itself. The slab was cut from the crystal at rev-vdW-DF2's lattice (a = 4.023, c = 4.895 Å), and is 8.5 Å thick, with its lowest 56% of atoms held and Al outermost. In rev-vdW-DF2 it had the lowest surface energy of 27 endings of 9 low-index faces that aren't polar, each in its smallest cell, at chemical potentials midway between those of the film's equilibria with its two neighbouring solids. In rev-vdW-DF2's tests of this slab with Cl, CO and an adatom, a finer k-mesh than the energies' moved an energy of adsorption by up to 0.01 eV (0.9%), a wider cell (where the site was the same) by 0.01 eV (0.9%), and more held layers by 0.04 eV (2.9%), where the percentages are of those energies' mean size.", "method": "Plane-wave PAW DFT. rev-vdW-DF2 made the structures and vibrations, from starts that learned potentials proposed, and r²SCAN+rVV10, optB88-vdW and RPBE are single points on those structures. optB88-vdW is close kin to rev-vdW-DF2, so their agreement shows little, and RPBE has no dispersion, so it binds large fragments too weakly. A star marks what is adsorbed. Each fragment is alone in its cell on a clean face, where a film that grows is crowded and rough. Energies are electronic, with no zero-point energy unless they say so. The slab is Al60Ni30, with its lowest 50 atoms held, in a cell of 1.21 nm² by 25 Å, with a dipole correction. Its k-mesh is 2×2 shifted for structures and 3×3 for energies, which are extrapolated from a Gaussian smearing of 0.2 eV. Each energy had a search for lower electronic states. rev-vdW-DF2's also tested for a magnet, and the other methods have spin only where it found one. Free molecules and solids were relaxed in rev-vdW-DF2 too, in cells and meshes of their own, and each method has one cutoff for them and the slab. Atoms count as bonded within 1.22 times the sum of their covalent radii plus 0.1 Å, and hollows of different stacking aren't told apart. Wavenumbers are with the slab held still, so by the reduced mass the stretch of a bond to one of its atoms is too low, by up to about half where that atom is much the lighter.", "search": "The learned potential PET-MAD relaxed 112 starts, which were made by docking it at random sites. It then tried 64 changes to the lowest. Another learned potential relaxed 144 more starts. DFT relaxed 2 of the proposed structures.", "known_errors": ["Against 9 binding energies of H, O and small molecules on Ru, Rh and Ir, derived from measurements, the mean absolute error was 0.33 eV (29% of the mean size) in rev-vdW-DF2, 0.49 (43%) in r²SCAN+rVV10, 0.33 (29%) in optB88-vdW and 0.29 (25%) in RPBE. In rev-vdW-DF2, all of them were too strong. RPBE's error is mostly that of NH₃ and two alkanes, which it binds too weakly or not at all. In rev-vdW-DF2, 7 differences between them of over 0.2 eV (0.61 on average) were 25% off, and 100% had the right sign. So rev-vdW-DF2 missed our pass mark (0.2 eV and 25%, with differences under 50% off and 85% right in sign). Trends between faces are barely tested. No measured case had a halogen, a precursor or a large ligand, or was on Mo or a compound.", "A random 75 early fragments were searched again, about three times as hard and from another seed. In rev-vdW-DF2 that found a state over 0.1 eV lower (3% of a mean formation energy) in 6 of them, by at most 0.8 eV. The larger ones among them had had about 50 to 65 starts on PET-MAD, where later ones have 112."], "first_starts_that_became_something_else_on_PET-MAD": {"cyclo[CCHCH]*": 5, "CHCCH*": 4}, "formation_energy_eV": {"reaction": "3 CH4(g) → CHCHC* + 5 H2(g)", "rev-vdW-DF2": 3.12, "r²SCAN+rVV10": 3.46, "optB88-vdW": 2.98, "RPBE": 3.87, "range": "0.89 eV, 27% of their mean size (0.48 eV without RPBE)", "signs": "agree"}, "in_rev-vdW-DF2": {"bonded": "C to 4 Al; C to 1 Al (×2)", "bonds_to_the_slab_Å": {"C1–Al(s)": [1.98, 2.06, 2.06, 2.39], "C2–Al(s)": [2.54], "C4–Al(s)": [1.96]}, "own_bonds_Å": {"C1–C2": 1.49, "C2–H3": 1.1, "C2–C4": 1.36, "C4–H5": 1.09}, "bader_charge_e": -2.9, "bader_charges_e": {"C1": -2.12, "C2": -0.07, "H3": 0.01, "C4": -0.73, "H5": 0.01}, "work_function_eV": {"clean": 3.87, "with_it": 4.04}, "largest_move_of_a_slab_atom_Å": 0.52, "poses_and_their_eV_above_it_on_the_structures_mesh": [["C to 4 Al; C to 1 Al (×2)", 0.0], ["C to 4 Al; C to 1 Al", 0.37]], "structure_Å": "C1 0.00 0.00 0.96; C2 0.36 0.60 2.28; H3 0.06 0.09 3.20; C4 1.06 1.77 2.25; H5 1.37 2.28 3.17; Al(s) -1.43 1.07 -0.06; Al(s) 1.62 -0.75 -0.06; Al(s) 1.18 1.97 0.30; Al(s) -0.92 -1.54 0.13"}, "run_times": ["a search for a fragment's poses with the learned potential PET-MAD (95 atoms): 682 s on 16 vCPUs (AMD EPYC).", "relaxations with a learned potential, and not DFT (95 atoms): 21 s on one shared H100.", "rev-vdW-DF2 relaxation of a slab, 3 runs (90 to 95 atoms): 31 to 158 s each on 16 vCPUs (AMD EPYC, Intel Xeon).", "rev-vdW-DF2 single point on a slab, with a search for lower electronic states, 3 runs (90 to 95 atoms): 43 to 845 s each on 16 vCPUs (Intel Xeon).", "r²SCAN+rVV10 single point on a slab, with a search for lower electronic states, 2 runs (90 to 95 atoms): 135 to 215 s each on 16 vCPUs (AMD EPYC).", "optB88-vdW single point on a slab, with a search for lower electronic states, 2 runs (90 to 95 atoms): 32 to 182 s each on 16 vCPUs (AMD EPYC, Intel Xeon).", "RPBE single point on a slab, with a search for lower electronic states, 2 runs (90 to 95 atoms): 39 to 42 s each on 16 vCPUs (AMD EPYC).", "rev-vdW-DF2 force constants of an adsorbate by finite differences in the DFT code (95 atoms): 431 s on 16 vCPUs (AMD EPYC)."]}